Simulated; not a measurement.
{"formula": "Cu5Cr2O10", "space_group": "P-1", "property": "orbital make-up of the electronic states", "method": {"name": "r²SCAN+U (U = 3 eV on Cu and 1 eV on Cr), with Löwdin's projections of the states", "program": "our DFT code", "known_error": "In our tests on eleven compounds of Cr to Ni, VASP's U, which acts on other orbitals than our DFT code's, gave the d states 1 to 9 points more of the valence edge, in one made the lowest empty state another band's, and moved the d states' centre up by up to 0.4 eV and the anion's p down by up to 0.6 in the five where those were compared, while another choice of orbitals often changes a share by 10 to 60% of itself."}, "notes": ["Our DFT code projects the states on free atoms' orbitals, made orthogonal by Löwdin's method, and our own script averages over energy, so counts and shares are approximate.", "A shell's centre is the mean energy of the middle 80% of its filled states, over all its element's atoms, and its marks are the means around their 10% and 90% points. Its count includes its share of the bonds, so a formally empty shell has one too.", "What a shell has below the lowest energy that is counted, as in the 2s bands of N, O and F, is left out, so its count can be short.", "Energies are from the valence-band top, and states are counted down to −12 eV. A shell may have gaps between its marks, so its centre is a mean and needn't be a level. Weight in a distant band can pull a mark far out, and the centre too.", "The U lowers the filled states of the shell that it acts on and raises the empty ones, so these figures depend on its size.", "The shares of the highest filled and the lowest empty state are means over any states that are degenerate with them. Those within 0.3 eV can differ, since a flatter band nearby can outweigh that state.", "The rest of the states lies in shells that aren't named, such as most elements' outer s, or in no orbital, as between the atoms. Most metals' empty p shells aren't projected on, so their neighbours' counts and shares take in part of that weight.", "The remaining notes are on the crystal's structure and ground state.", "In our tests on ten oxides and oxychlorides of divalent Cu, the gap in r²SCAN with a U missed measured ones by 0.4 eV on average, and was from 1.0 too narrow to 0.4 too wide.", "r²SCAN+U can choose the wrong magnetic order, or give one to a crystal that really has none."], "caution": "The crystal's structure or ground state is in some doubt; see the notes after the results.", "structure": {"cell": {"a": 5.253, "b": 5.305, "c": 7.805, "alpha": 89.86, "beta": 98.72, "gamma": 110.26}, "sites": [["Cu", "1a", 0, 0, 0], ["Cu", "2i", 0.2283, 0.1309, 0.6467], ["Cu", "2i", 0.4431, 0.7373, 0.9218], ["Cr", "2i", 0.1373, 0.4545, 0.287], ["O", "2i", 0.1265, 0.1748, 0.4029], ["O", "2i", 0.1721, 0.5072, 0.7382], ["O", "2i", 0.2269, 0.3837, 0.0904], ["O", "2i", 0.3004, 0.0325, 0.8856], ["O", "2i", 0.3815, 0.7315, 0.3665]], "relaxed_in": "r²SCAN+U (U = 3 eV on Cu and 1 eV on Cr)", "starting_structure": "a calculated one from the Open Quantum Materials Database"}, "values": {"filled_shells": {"Cu 3d": {"electrons_per_atom": 9.2, "centre_eV": -4.02, "lower_mark_eV": -6.3, "upper_mark_eV": -2.1}, "Cr 3d": {"electrons_per_atom": 3.9, "centre_eV": -4.64, "lower_mark_eV": -6.5, "upper_mark_eV": -1.1}, "O 2p": {"electrons_per_atom": 4.9, "centre_eV": -4.12, "lower_mark_eV": -6.5, "upper_mark_eV": -1.7}}, "shares_within_0.3_eV_of_the_valence_band_top_percent": {"Cr 3d": 40, "O 2p": 39, "Cu 3d": 15, "the rest": 7}, "shares_within_0.3_eV_of_the_conduction_band_bottom_percent": {"Cr 3d": 35, "O 2p": 30, "Cu 3d": 28, "the rest": 7}, "shares_of_the_highest_filled_state_percent": {"O 2p": 40, "Cr 3d": 39, "Cu 3d": 15, "the rest": 6}, "shares_of_the_lowest_empty_state_percent": {"Cr 3d": 37, "O 2p": 30, "Cu 3d": 25, "the rest": 8}}, "ground_state": {"method": "r²SCAN+U", "program": "our DFT code", "energy_above_hull_meV_per_atom": 71, "magnetic_order": "antiferromagnetic"}, "notes_on_the_results": {"notes": ["The remaining notes are on the crystal's structure and ground state.", "The electrons with a U may settle in several states, and this is the lowest that a search found in this cell."]}, "run_times": {"this_property": ["Our DFT code, r²SCAN+U single point with density of states (34 atoms, 96 k-points, 539-point k-mesh for the density of states, spin-polarised): 5.1 min on 16 vCPUs (AMD EPYC)."]}}